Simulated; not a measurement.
{"title": "A matched pair for the selective deposition of Co: CCTBA, with SiMe₃(NMe₂) as the inhibitor, on Ru(0001) and on SiO₂", "precursor": "CCTBA [dicobalt hexacarbonyl tert-butylacetylene]", "inhibitor": "SiMe₃(NMe₂) [(dimethylamino)trimethylsilane]", "co-reactant": "H₂ [hydrogen]", "series": ["Selective deposition: CCTBA [dicobalt hexacarbonyl tert-butylacetylene], after SiMe₃(NMe₂) [(dimethylamino)trimethylsilane], on two surfaces. The first is each member in turn, and the second is amorphous SiO₂ with 4.1 OH per nm²", "Selective deposition: each precursor, after SiMe₃(NMe₂) [(dimethylamino)trimethylsilane], on two surfaces. The first is bare Ru(0001), and the second is amorphous SiO₂ with 4.1 OH per nm²"], "method": "Plane-wave PAW DFT, on periodic slabs. Learned potentials quenched any glass and proposed the poses and paths, and r²SCAN+rVV10 refined the lowest, so it gives the structures, bond lengths and charges. The other functionals' energies are single points on those structures, with hybrids only where the slab has a gap. A lower pose or path may exist, and only a few sorts of first reaction were searched. On a layer those were up to three sorts at what is left of the surface, and one attack on the inhibitor.", "known_errors": "Such calculations failed our test of whether they predict a measured selectivity. A kinetic rule, which we fixed beforehand, turned their energies into a call of growth on one surface, on the other, or with no selectivity. It was right for 22 of 50 published cases (44%), where always saying “no selectivity” is right for 25. Of the 25 selective cases it got 6 and had 3 backwards, and it called 9 of the other 25 selective. Where all the functionals agreed it was right for 19 of 38. On 24 further cases it got 11, as does that same guess. This tests the slabs, the energies and that rule together, and says nothing of any one energy's accuracy. The simpler comparisons of rates that are given here weren't tested themselves, and neither they nor the methods' agreement should be read as a forecast of whether or where a film grows. Each surface is one small, ideal patch, which is taken to stay as it is. A rate is that of the most reactive site that was found, however scarce, so a face with few such sites can seem as reactive as one with many. Steps, grain boundaries, dirt, later reactions, the precursor's decomposition in the gas and the growth of nuclei are left out, so a ratio of first steps' rates isn't a film's selectivity. This method's transition states missed our check against measurements: r²SCAN+rVV10 put 18 of 19, mostly of small molecules on silicon and metals, lower against the gas than experiments do, and was off by 0.38 eV on average (76% of their mean size, or 3.7 decades in a rate at 250 °C), and rev-vdW-DF2 by 0.30 eV (59%). A second check judged r²SCAN+rVV10's mean errors by pass marks that we fixed beforehand. Its measurements are mostly of small molecules, and its desorptions mostly of weakly bound ones, near 200 K. The 55 free-energy barriers to desorption from metals were 22% off, mostly too high, which passes, but is no better than guessing one value for all (rev-vdW-DF2 was 30% off, mostly too low, and misses). Without Au and Ag r²SCAN+rVV10's error is 32%, which would miss. The 31 on bare oxides and graphite were 18% off, which passes (rev-vdW-DF2 was 29% off, and misses). The 20 prefactors of desorption were 1.5 decades off, mostly too high, which only just passes, but is no better than guessing one value for all. The 16 free-energy barriers to a first reaction on metals were 26% off, mostly too low, which misses (rev-vdW-DF2 was 26% off, mostly too low, and misses). The 14 free-energy barriers to a layer's decomposition on metals were 51% off, mostly too high, which misses, and is no better than guessing one value for all (rev-vdW-DF2 was 50% off, and misses). The worst was four times too high, in a perfect layer that left its fragments no free site, and 3 more layers gave no value. The 10 chances that a precursor reacts at a collision were 4.2 decades off, too high in 8, which misses, and is no better than guessing one value for all (rev-vdW-DF2 was 4.0 decades off, too high in 8, and misses). About half of those references are our estimates from the dose that saturates a face, whereas the calculation is for its best site. The 12 chances that H₂ or CH₄ reacts at a collision with a metal were 1.6 decades off, too high in 12, which passes (rev-vdW-DF2 was 1.0 decades off, too high in 10, and passes). The 43 full layers' densities were 27% off, which misses. On metals the outcome was right for 42 of 43 molecules that react on heating, and 18 of 27 that leave whole, which misses. Another 5 of its slowest cases hadn't ended. No rate was checked for a precursor of Mo, Ru or Hf, on a native oxide, or for any precursor on a layer. The SiO₂ slab isn't in its lowest form. The values here count from the slab as it was prepared, unless they say otherwise.", "definitions": "Energies are electronic ones, in eV, with no zero-point term. A binding energy, a top and a reaction energy count from the surface and the molecule apart, and are negative where they lie lower. A reaction's top is its highest saddle, or what stands in for one, and its products may lie higher still. Its barrier is that top above the whole molecule's bound state, as it's given. No barrier was searched between that state and the gas or a path's start, so the desorption barrier is taken as the binding's size. A reaction's values are those of the site where its path was followed, and its product may lie lower at another. A table of the fastest reaction's rates takes each method's own fastest at each temperature. But on a layer each reaction's way in from the gas was followed too, and gives the top where it's the harder step. A layer's loss counts from the intact layer, with any co-reactant apart. It's that of one of the better-held molecules, so a weaker one may go sooner, and the last ones later. A method that has no value for it is given r²SCAN+rVV10's in the fates. Those and the uptakes are a freshly dosed layer's, before any co-reactant. A star marks what is bound to the surface, and ·H a molecule or ligand that has taken up a hydrogen.", "rates": {"about": "Rates are by transition-state theory, from each named method's energies on r²SCAN+rVV10's structures, with a value for each temperature. The spread is the range of the methods' logarithms. rev-vdW-DF2 and optB88-vdW are close kin, so their agreement shows little. Gases are ideal, with their translation, rigid rotation, symmetry number and spin. Calculated vibrations are r²SCAN+rVV10's harmonic ones, of the whole molecule and of the surface's light atoms that it engages. A small imaginary one counts as real, and any under 50 cm⁻¹ is raised to that. Vibrations from the clean face are r²SCAN+rVV10's harmonic ones for the same sort of state without the inhibitor, so they leave out any entropy that crowding takes. Estimated vibrations come from a rule of ours, which turns a gas's rigid motions into soft vibrations and is fitted to calculated ones, so their prefactors are only typical ones. On 919 calculated states, most of them outside that fit, it misses the free energy's thermal part by 12% on average (about 13-fold in a rate at 280 °C), and by far more with bulky ligands, so it's shifted to match a like calculated state where there is one. For a bulky precursor that is bonded or reacting on an insulator's layer, that shift instead comes from fits of ours to how tightly its structure is held, made on about 4,000 calculated states. With each face left out in turn, they miss those states' thermal part by 5% on average (about threefold in a rate at 250 °C). They're less sure in the most crowded states, and at a top that is no saddle. On a conductor's layer the same fits are used, and are less sure, since they were made on insulators. They're corrected there by half of their mean miss on the clean face, for that precursor or else for others. Every site is taken to cover 0.2 nm², to match the calculated one, to ignore its neighbours and to trap each molecule that strikes it while it's empty. Desorption follows from that by detailed balance. “At once” marks a constant over kT/h, about 10¹³ s⁻¹, where this theory fails and no spread is given. A reaction's rate is how fast an unreacted site is converted for good, if that were its only reaction. A product can fall back until its by-product leaves, or until a further step uses it up, which is assumed to take a second. Only the time that a site spends unreacted is counted, unless a reaction's note says otherwise, so a rate can exceed that step's. A layer's group that leaves as a molecule counts as lost only once it's in the gas. An H atom that splits off an arriving molecule on a metal is assumed not to return. The rate includes the wait for a molecule, so it can't exceed the collisions, and methods that all reach that limit may still differ on the barrier. Tunnelling, other conformers and a weakly bound molecule's free gliding are left out, so the spread isn't the whole error. These are single steps on an ideal face, and not rates of growth.", "celsius": [150, 250, 350], "pressures_Pa": {"inhibitor": 100, "co-reactant": 100}}, "surfaces": {"Ru(0001)": {"is": "bare Ru(0001)", "work_function_eV": {"r²SCAN+rVV10": 5.15}}, "SiO₂": {"is": "amorphous SiO₂ with 4.1 OH per nm²", "note": "This is one patch of 1.5 nm² of one glass, whose sites differ from each other and from other patches'. It has strained small rings, and hollows about 5 Å deep.", "slab's_band_edges_from_the_vacuum_eV": {"r²SCAN+rVV10": {"highest_filled": -8.15, "lowest_empty": -1.93}, "HSE06-D3(BJ)": {"highest_filled": -9.09, "lowest_empty": -1.75}}}}, "precursor_on_the_clean_surfaces": {"Ru(0001)": {"cell": "1.01 nm², 64 atoms before the gas, 3×3 k-points and 540 eV", "doubts": ["Some of these results are doubtful; see the notes after them."], "whole_molecule": {"held_by": "15 bonds between its C and the face's Ru, 6 bonds between its Co and the face's Ru and 4 bonds between its O and the face's Ru", "shortest_distances_Å": {"its C to the face's Ru": 2.08, "its Co to the face's Ru": 2.58, "its O to the face's Ru": 2.15}, "its_most_stretched_bond": "C–Co, by 35%", "bader_charge_of_the_bound_molecule_e": -2.35, "binding_energy_eV": {"r²SCAN+rVV10": -7.26, "rev-vdW-DF2": -6.34, "optB88-vdW": -5.81, "spread": "1.45 eV (20%)"}, "vibrations": "calculated", "desorption": {"log10_prefactor_per_second_at_250_C": 23.2, "log10_rate_constant_per_second": {"r²SCAN+rVV10": [-64.7, -47.8, -36.5], "rev-vdW-DF2": [-53.6, -38.9, -29.0], "optB88-vdW": [-47.4, -33.9, -24.8], "spread": [17.3, 13.9, 11.7]}}}, "fastest_reaction_by_r²SCAN+rVV10_at_250_C": {"equation": "CCTBA → C₁₂H₉Co₂O₆* + H*, by C–H scission", "sort": "scission of one of its C–H bonds", "lengths_at_its_top_Å": {"C–H, parting": 1.61}, "bader_charge_of_the_gas's_atoms_at_its_end_e": -2.62, "reaction_energy_eV": {"r²SCAN+rVV10": -7.82, "rev-vdW-DF2": -6.85, "optB88-vdW": -6.31, "spread": "1.51 eV (19%)"}, "vibrations": "calculated", "log10_prefactor_per_second_at_250_C": 13.6}, "other_reactions": [{"equation": "CCTBA → Co₂(CO)₅(C₆H₁₀)* + CO*", "doubts": ["Some of these results are doubtful; see the notes after them."], "r²SCAN+rVV10": {"reaction_energy_eV": -7.62}, "notes_on_the_results": {"doubts": ["Another proposed path, which might be lower, came to nothing in DFT.", "In its product's settled form a further bond (Co–C) is 40% longer than in the gas, and so has all but parted.", "Its reaction energy is that of a lower form of the product, to which no way was calculated."]}}, {"equation": "CCTBA → Co₂(CO)₆* + C₆H₁₀*", "doubts": ["Some of these results are doubtful; see the notes after them."], "r²SCAN+rVV10": {"reaction_energy_eV": -7.45}, "notes_on_the_results": {"doubts": ["At 250 °C its product mostly falls back.", "One of its bonds parts where no saddle was located, so its saddle is that of another stage.", "Its saddle is very loose, or another motion's.", "In its product's settled form a further bond (Co–C) is 38% longer than in the gas, and so has all but parted.", "On its path the molecule comes near its periodic image, so the values include that contact.", "Its reaction energy is that of a lower form of the product, to which no way was calculated."]}}], "notes_on_the_results": {"doubts": ["The bound molecule has a bond far longer than in the gas (C–Co, by 35%), so it's only loosely called whole."]}}, "SiO₂": {"cell": "1.45 nm², 101 atoms before the gas, 1×1 k-points and 540 eV", "whole_molecule": {"held_by": "2 hydrogen bonds between its O and the face's H", "shortest_distances_Å": {"its O to the face's H": 2.08}, "bader_charge_of_the_bound_molecule_e": 0.0, "binding_energy_eV": {"r²SCAN+rVV10": -1.11, "rev-vdW-DF2": -0.89, "optB88-vdW": -1.36, "HSE06-D3(BJ)": -1.17, "ωB97M-V": -1.16, "spread": "0.47 eV (42%)"}, "vibrations": "calculated", "desorption": {"log10_prefactor_per_second_at_250_C": 19.5, "log10_rate_constant_per_second": {"r²SCAN+rVV10": [7.7, 9.9, 11.5], "rev-vdW-DF2": [10.2, 12.0, "at once"], "optB88-vdW": [4.7, 7.5, 9.4], "HSE06-D3(BJ)": [7.0, 9.4, 11.0], "ωB97M-V": [7.1, 9.5, 11.1], "spread": [5.5, 4.5, null]}}}, "fastest_reaction_by_r²SCAN+rVV10_at_250_C": {"equation": "CCTBA → Co₂(CO)₅(C₆H₁₀)* + CO", "doubts": ["Its top is the highest structure on the lowest way through all that DFT's search calculated, and may be no true saddle.", "Some of these results are doubtful; see the notes after them."], "sort": "loss of its CO to the gas", "lengths_at_its_top_Å": {"Co–C, parting": 3.62, "Co–O, forming": 3.87}, "reaction_energy_with_the_by_product_in_the_gas_eV": {"r²SCAN+rVV10": 0.64, "rev-vdW-DF2": 0.72, "optB88-vdW": 0.42, "HSE06-D3(BJ)": 0.54, "ωB97M-V": 0.4, "spread": "0.32 eV (50%)"}, "the_same_with_the_product_settled_to_a_lower_form_which_the_rates_do_not_use_eV": {"r²SCAN+rVV10": 0.29, "rev-vdW-DF2": 0.41, "optB88-vdW": -0.07, "HSE06-D3(BJ)": 0.12, "ωB97M-V": -0.03, "spread": "0.48 eV (166%)"}, "desorption_barrier_of_the_by_product_eV": {"r²SCAN+rVV10": 0.25, "rev-vdW-DF2": 0.21, "optB88-vdW": 0.34, "HSE06-D3(BJ)": 0.27, "ωB97M-V": 0.27, "spread": "0.13 eV (52%)"}, "vibrations": "calculated and estimated", "log10_prefactor_per_second_at_250_C": 15.2, "notes_on_the_results": {"doubts": ["An approximate top stands in for its transition state, so its rate is rough.", "Its top has no imaginary vibration among the atoms that were moved, so it's very flat, or needs more of the face to move."]}}, "other_reactions": [{"equation": "O–H* + CCTBA → O–Co₂(CO)₆(C₆H₁₀·H)*", "r²SCAN+rVV10": {"reaction_energy_eV": -0.41}, "notes_on_the_results": {"doubts": ["At 250 °C its product mostly falls back."]}}]}}, "inhibitor_on_the_clean_surfaces": {"Ru(0001)": {"cell": "1.01 nm², 64 atoms before the gas, 3×3 k-points and 510 eV", "whole_molecule": {"held_by": "1 bond between its N and the face's Ru", "shortest_distances_Å": {"its N to the face's Ru": 2.35}, "its_most_stretched_bond": "Si–N, by 5%", "bader_charge_of_the_bound_molecule_e": 0.03, "binding_energy_eV": {"r²SCAN+rVV10": -1.45, "rev-vdW-DF2": -1.1, "optB88-vdW": -1.15, "spread": "0.35 eV (24%)"}, "vibrations": "calculated", "desorption": {"log10_prefactor_per_second_at_250_C": 18.7, "log10_rate_constant_per_second": {"r²SCAN+rVV10": [1.7, 5.0, 7.2], "rev-vdW-DF2": [5.9, 8.4], "optB88-vdW": [5.3, 7.9, 9.6]}}}, "fastest_reaction_by_r²SCAN+rVV10_at_250_C": {"equation": "SiMe₃(NMe₂) → C₅H₁₄NSi* + H*, by C–H scission", "doubts": ["Some of these results are doubtful; see the notes after them."], "sort": "scission of one of its C–H bonds", "lengths_at_its_top_Å": {"C–H, parting": 1.45}, "bader_charge_of_the_gas's_atoms_at_its_end_e": -0.6, "reaction_energy_eV": {"r²SCAN+rVV10": -2.25, "rev-vdW-DF2": -1.81, "optB88-vdW": -1.68, "spread": "0.57 eV (25%)"}, "vibrations": "calculated", "log10_prefactor_per_second_at_250_C": 12.0, "notes_on_the_results": {"doubts": ["Its reaction energy is that of a lower form of the product, to which no way was calculated."]}}, "other_reactions": [{"equation": "SiMe₃(NMe₂) → SiMe₃* + NMe₂*", "doubts": ["Some of these results are doubtful; see the notes after them."], "r²SCAN+rVV10": {"reaction_energy_eV": -2.14}, "notes_on_the_results": {"doubts": ["No path was found.", "On its path the molecule comes near its periodic image, so the values include that contact.", "Its reaction energy is that of a lower form of the product, to which no way was calculated."]}}]}, "SiO₂": {"cell": "1.45 nm², 101 atoms before the gas, 1×1 k-points and 540 eV", "whole_molecule": {"held_by": "1 hydrogen bond between its N and the face's H", "shortest_distances_Å": {"its N to the face's H": 1.61}, "its_most_stretched_bond": "Si–N, by 3%", "bader_charge_of_the_bound_molecule_e": 0.12, "binding_energy_eV": {"r²SCAN+rVV10": -1.08, "rev-vdW-DF2": -1.06, "optB88-vdW": -1.3, "HSE06-D3(BJ)": -1.18, "ωB97M-V": -1.06, "spread": "0.24 eV (22%)"}, "vibrations": "calculated", "desorption": {"log10_prefactor_per_second_at_250_C": 18.4, "log10_rate_constant_per_second": {"r²SCAN+rVV10": [6.5, 8.8, 10.3], "rev-vdW-DF2": [6.8, 9.0, 10.5], "optB88-vdW": [4.0, 6.7, 8.6], "HSE06-D3(BJ)": [5.4, 7.9, 9.6], "ωB97M-V": [6.9, 9.1, 10.6], "spread": [2.9, 2.4, 2.0]}}}, "fastest_reaction_by_r²SCAN+rVV10_at_250_C": {"equation": "O–H* + SiMe₃(NMe₂) → O–SiMe₃* + HNMe₂", "doubts": ["Some of these results are doubtful; see the notes after them."], "sort": "exchange of its NMe₂ with the face's O–H", "lengths_at_its_top_Å": {"O–H, parting": 2.16, "H–N, forming": 1.02, "Si–O, forming": 1.93}, "reaction_energy_with_the_by_product_in_the_gas_eV": {"r²SCAN+rVV10": -0.99, "rev-vdW-DF2": -0.92, "optB88-vdW": -1.02, "HSE06-D3(BJ)": -1.01, "ωB97M-V": -1.0, "spread": "0.10 eV (10%)"}, "desorption_barrier_of_the_by_product_eV": {"r²SCAN+rVV10": 0.51, "rev-vdW-DF2": 0.47, "optB88-vdW": 0.66, "HSE06-D3(BJ)": 0.54, "ωB97M-V": 0.54, "spread": "0.19 eV (37%)"}, "vibrations": "calculated", "log10_prefactor_per_second_at_250_C": 12.1, "notes_on_the_results": {"doubts": ["An approximate top stands in for its transition state, so its rate is rough.", "Its top is a saddle that a separate search of ours found, and wasn't converged again here."]}}}}, "inhibitor_layers": {"Ru(0001)": {"form": "a layer of SiC₅H₁₄N from SiMe₃(NMe₂), held by C–Ru and N–Ru bonds (SiMe₃(NMe₂) → SiC₅H₁₄N* + ½ H₂)", "molecules_in_the_cell": 3, "molecules_per_nm2": 1.9, "height_Å": 5.4, "bonds_to_the_face": {"C–Ru": {"for_each_molecule": 3.0, "mean_Å": 2.33}, "N–Ru": {"for_each_molecule": 1.0, "mean_Å": 2.34}}, "share_of_the_face_hidden_from_above": 0.8, "widest_opening_from_above_Å": 1.8, "energy_of_adding_the_first_eV": {"r²SCAN+rVV10": -1.65, "rev-vdW-DF2": -1.35, "optB88-vdW": -1.29, "spread": "0.36 eV (22%)"}, "loss_by_heat": {"equation": "C₅H₁₄NSi* → CH₂* + C₄H₁₂NSi*", "doubts": ["Only the scission of one of each molecule's Si–C bonds was searched. Its other bonds may part far sooner.", "Some of these results are doubtful; see the notes after them."], "reaction_energy_eV": {"r²SCAN+rVV10": -0.73, "rev-vdW-DF2": -0.68, "optB88-vdW": -0.59, "spread": "0.14 eV (19%)"}, "vibrations": "calculated and estimated", "log10_rate_of_crossing_its_top_per_molecule_per_second": {"r²SCAN+rVV10": [10.1, 10.6, 11.0], "rev-vdW-DF2": [10.3, 11.1], "optB88-vdW": [9.4, 10.1, 10.5]}, "notes_on_the_results": {"doubts": ["By r²SCAN+rVV10 at 250 °C its product mostly falls back, so its rate of crossing is an upper limit on its decomposing by this path.", "Another proposed path, which might be lower, came to nothing in DFT.", "In C₅H₁₄NSi* → CH₂* + C₄H₁₂NSi* nothing was followed to the gas. Its products were reached by no joined path, and may still lie far above their lowest places. So the molecule may decompose nearly as fast as it crosses that top.", "Its reaction energy is that of a lower form of the product, to which no way was calculated."]}}, "loss_by_H₂": {"equation": "C₅H₁₄NSi* + H₂ → SiMe₃(NMe₂) + H*", "doubts": ["Some of these results are doubtful; see the notes after them."], "reaction_energy_with_the_by_product_in_the_gas_eV": {"r²SCAN+rVV10": 0.61, "rev-vdW-DF2": 0.45, "optB88-vdW": 0.54, "spread": "0.16 eV (26%)"}, "vibrations": "calculated", "log10_rate_per_molecule_per_second": {"r²SCAN+rVV10": [-1.6, 2.5, 4.5], "rev-vdW-DF2": [1.6, 3.6, 3.9], "optB88-vdW": [2.0, 3.4, 3.5], "spread": [3.6, 1.1, 1.0]}, "notes_on_the_results": {"doubts": ["Its path passes through a minimum at -1.14 eV in r²SCAN+rVV10, and its rate includes the wait there, with another state's vibrations standing in for that minimum's.", "This is of H₂'s binding. The face has rearranged under the bound molecule, in that 2 of its Ru–C and 1 of its Ru–H bonds parted. The binding includes that, and no barrier to it was searched for.", "This is of H₂'s binding. The bound molecule has a bond far longer than in the gas (H–H, by 31%), so it's only loosely called whole.", "The layer is crowded, in that its weakest molecule gains 0.4 eV less than a lone one in r²SCAN+rVV10. Any one molecule's loss can relieve that, so a fast loss may only thin the layer."]}}}, "SiO₂": {"form": "a layer of SiC₃H₉ from SiMe₃(NMe₂), held by Si–O bonds, in place of some of the face's H (SiMe₃(NMe₂) + H* → SiC₃H₉* + C₂H₇N)", "molecules_in_the_cell": 4, "molecules_per_nm2": 2.8, "height_Å": 3.1, "bonds_to_the_face": {"Si–O": {"for_each_molecule": 1.0, "mean_Å": 1.67}}, "share_of_the_face_hidden_from_above": 0.79, "widest_opening_from_above_Å": 3.2, "widest_opening_with_one_missing_Å": 5.1, "face's_protons_left_in_the_cell": {"O–H": 2}, "energy_of_adding_the_first_eV": {"r²SCAN+rVV10": -1.06, "rev-vdW-DF2": -0.97, "optB88-vdW": -1.11, "HSE06-D3(BJ)": -1.12, "ωB97M-V": -1.06, "spread": "0.15 eV (14%)"}, "loss_by_heat": {"equation": "C₃H₉OSi* + H* → C₃H₁₀OSi", "doubts": ["Some of these results are doubtful; see the notes after them."], "reaction_energy_with_the_by_product_in_the_gas_eV": {"r²SCAN+rVV10": 2.16, "rev-vdW-DF2": 1.95, "optB88-vdW": 2.21, "HSE06-D3(BJ)": 2.31, "ωB97M-V": 2.17, "spread": "0.36 eV (17%)"}, "vibrations": "calculated and estimated", "log10_rate_per_molecule_per_second": {"r²SCAN+rVV10": [-5.6, -1.4, 1.1], "rev-vdW-DF2": [-3.7, -0.4, 1.9], "optB88-vdW": [-6.0, -1.5, 1.2], "HSE06-D3(BJ)": [-7.2, -2.5, 0.2], "ωB97M-V": [-5.7, -1.7, 0.8], "spread": [3.5, 2.1, 1.7]}, "notes_on_the_results": {"doubts": ["Its top has no imaginary vibration among the atoms that were moved, so it's very flat, or needs more of the face to move.", "A path with a saddle 0.28 eV lower was passed over, for its poorer product or its other stages.", "The step C₃H₉OSi* + H* → C₃H₁₀OSi uses up a cell's 2 remaining acidic H, so by itself it can take at most 2 of its 4 molecules, and only thins the layer.", "The layer is crowded, in that its weakest molecule gains 0.4 eV less than a lone one in r²SCAN+rVV10. Any one molecule's loss can relieve that, so a fast loss may only thin the layer."]}}, "loss_by_H₂": {"equation": "C₃H₉Si* + H₂ → C₃H₁₀Si + H*", "doubts": ["Some of these results are doubtful; see the notes after them."], "reaction_energy_with_the_by_product_in_the_gas_eV": {"rev-vdW-DF2": 1.13, "optB88-vdW": 1.4, "HSE06-D3(BJ)": 1.21, "ωB97M-V": 1.29}, "vibrations": "calculated", "log10_rate_per_molecule_per_second": {"rev-vdW-DF2": [-24.9, -19.4, -15.7], "optB88-vdW": [-25.6, -20.0, -16.1], "HSE06-D3(BJ)": [-25.7, -16.2], "ωB97M-V": [-27.4, -21.4, -17.4]}, "notes_on_the_results": {"doubts": ["The layer is crowded, in that its weakest molecule gains 0.4 eV less than a lone one in r²SCAN+rVV10. Any one molecule's loss can relieve that, so a fast loss may only thin the layer."]}}}}, "precursor_on_a_full_layer": {"SiO₂": {"note": "These take the layer as given, though r²SCAN+rVV10 doesn't show it to stay at 350 °C.", "cell": "1.45 nm², with 149 atoms in the slab and its layer, 1×1 k-points and a cutoff of 540 eV", "not_searched": ["No attack on the inhibitor was searched, since none of the usual sorts suits it and this precursor."], "whole_molecule": {"held_by": "no bond or hydrogen bond, going by distances", "shortest_distances_Å": {"its O to an inhibitor's H": 2.5}, "height_of_its_Co_above_the_undisturbed_layer's_highest_heavy_atom_Å": 1.9, "bader_charge_of_the_bound_molecule_e": -0.02, "binding_energy_eV": {"r²SCAN+rVV10": -0.63, "rev-vdW-DF2": -0.55, "optB88-vdW": -0.91, "HSE06-D3(BJ)": -0.67, "spread": "0.36 eV (57%)"}, "vibrations": "estimated", "desorption": {"log10_rate_constant_per_second": {"r²SCAN+rVV10": [12.7, "at once", "at once"], "rev-vdW-DF2": ["at once", "at once", "at once"], "optB88-vdW": [9.4, 11.2, 12.5], "HSE06-D3(BJ)": [12.2, "at once", "at once"]}}}}}, "precursor_on_a_layer_with_one_molecule_missing": {"Ru(0001)": {"note": "These take the layer as given, though r²SCAN+rVV10 doesn't show it to stay at 150 or 250 or 350 °C.", "not_searched": ["No further reaction was searched, since in the learned potential the precursor reacts freely with the face itself."], "whole_molecule": {"held_by": "bonding of its C to the face's Ru, bonding of its Co to the face's Ru, bonding of its H to the face's Ru and bonding of its O to the face's Ru", "shortest_distances_Å": {"its C to the face's Ru": 2.07}, "height_of_its_Co_above_the_undisturbed_layer's_highest_heavy_atom_Å": -2.4, "bader_charge_of_the_bound_molecule_e": -2.9, "binding_energy_eV": {"r²SCAN+rVV10": -7.68, "rev-vdW-DF2": -6.67, "optB88-vdW": -6.22, "spread": "1.46 eV (19%)"}, "vibrations": "estimated", "desorption": {"log10_prefactor_per_second_at_250_C": 22.8, "log10_rate_constant_per_second": {"r²SCAN+rVV10": [-68.6, -51.1, -39.3], "rev-vdW-DF2": [-56.7, -41.5, -31.2], "optB88-vdW": [-51.2, -37.0, -27.5], "spread": [17.4, 14.1, 11.8]}}}, "fastest_reaction_by_r²SCAN+rVV10_at_250_C": {"equation": "CCTBA → C₁₂H₉Co₂O₆* + H*, by C–H scission", "doubts": ["Some of these results are doubtful; see the notes after them."], "sort": "scission of one of its C–H bonds", "lengths_at_its_top_Å": {"C–H, parting": 1.59}, "reaction_energy_eV": {"r²SCAN+rVV10": -8.13, "rev-vdW-DF2": -7.11, "optB88-vdW": -6.69, "spread": "1.44 eV (18%)"}, "vibrations": "estimated", "log10_prefactor_per_second_at_250_C": 12.7, "notes_on_the_results": {"doubts": ["Its saddle wasn't followed down to the reactants and the products."]}}}, "SiO₂": {"note": "These take the layer as given, though r²SCAN+rVV10 doesn't show it to stay at 350 °C.", "cell": "1.45 nm², with 137 atoms in the slab and its layer, 1×1 k-points and a cutoff of 540 eV", "not_searched": ["No attack on the inhibitor was searched, since none of the usual sorts suits it and this precursor."], "whole_molecule": {"held_by": "no bond or hydrogen bond, going by distances", "shortest_distances_Å": {"its H to the face's O": 2.47}, "height_of_its_Co_above_the_undisturbed_layer's_highest_heavy_atom_Å": 2.1, "bader_charge_of_the_bound_molecule_e": -0.02, "binding_energy_eV": {"r²SCAN+rVV10": -0.85, "rev-vdW-DF2": -0.79, "optB88-vdW": -1.18, "HSE06-D3(BJ)": -0.94, "ωB97M-V": -0.94, "spread": "0.39 eV (46%)"}, "vibrations": "estimated", "desorption": {"log10_prefactor_per_second_at_250_C": 18.9, "log10_rate_constant_per_second": {"r²SCAN+rVV10": [10.1, 11.8, 12.9], "rev-vdW-DF2": [10.9, 12.4, "at once"], "optB88-vdW": [6.1, 8.6, 10.2], "HSE06-D3(BJ)": [9.0, 10.9, 12.2], "ωB97M-V": [9.1, 11.0, 12.2], "spread": [4.8, 3.8, null]}}}, "other_reactions": [{"equation": "O–H* + CCTBA → O–Co₂(CO)₆(C₆H₁₀·H)*", "r²SCAN+rVV10": {"reaction_energy_eV": 1.02}, "notes_on_the_results": {"doubts": ["It rises to its products, with no saddle.", "At 250 °C its product mostly falls back."]}}]}}, "comparison": {"about": "These are calculated steps on ideal slabs, and no forecast of whether or where a film grows, even where the methods agree. A rule that we built on such steps called 22 of 50 published cases of selective deposition rightly (44%), where always saying “no selectivity” gets 25. What follows comes from the same states as the rates above. The precursor's uptake is how often an empty site gains it for at least a second. Where the bound molecule stays that long, every collision is assumed to count, less any that a calculated saddle before that state turns back. Otherwise it's the collisions times the chance of its likeliest reaction that leaves its central atom there. It has a range where a product can fall back or carry that atom off, or where the whole molecule, if it ignored its neighbours, would fill most sites but leaves within a second, as the further step that uses that state up takes a second or no time. Where r²SCAN+rVV10 has a by-product leave within that second, its calculated exit is the further step, and gives no range. By our own criterion the inhibitor stays where a lone molecule takes the layer's form within 100 s at 100 Pa, and then can't return to the gas within a second. A form that loses an H to a metal, or an acidic one to a bare metallic nitride's N or a metal's adsorbed O (whose hop to the metal is assumed), stays instead unless it's over 0.2 eV uphill in free energy, with that H adsorbed or gone as H₂ at 0.1 Pa, and always where we lack the H's energy. The layer is then taken to be complete, unless heat removes one of its molecules, or takes one over the top of a scission on a metal (other than a β hydrogen's), within a second, which may only thin it, and the precursor then has no rate. Nor has it where a form that wouldn't last crosses such a top, or loses one of two fragments other than H, sooner than it returns to the gas. Otherwise, where no form stays the surface is taken to be clean, though a few molecules may still break there, and where only another form does, whose layer wasn't calculated, the precursor has no rate. A layer is full by our own cut-off on what a further molecule gains, and a missing molecule's site is as it was before the inhibitor came. Further bonds, cross-links and reactions of a molecule's leftover ligands are left out, and only a few sorts of loss were searched. A form that has given off a by-product is assumed not to return, though on a hydroxylated oxide it might, by taking a neighbouring OH's proton.", "the_inhibitor's_fate": {"Ru(0001)": {"note": "These leave out a possible way of decomposing, which wasn't searched.", "r²SCAN+rVV10": ["thins or decomposes", "thins or decomposes", "thins or decomposes"], "rev-vdW-DF2": ["thins or decomposes", "thins or decomposes", "thins or decomposes"], "optB88-vdW": ["thins or decomposes", "thins or decomposes", "thins or decomposes"]}, "SiO₂": {"r²SCAN+rVV10": ["stays", "stays", "is thinned by heat"], "rev-vdW-DF2": ["stays", "stays", "is thinned by heat"], "optB88-vdW": ["stays", "stays", "is thinned by heat"], "HSE06-D3(BJ)": ["stays", "stays", "is thinned by heat"], "ωB97M-V": ["stays", "stays", "is thinned by heat"]}}, "log10_of_the_precursor's_uptake_on_Ru(0001)_over_that_on_SiO₂": {"without the inhibitor": {"r²SCAN+rVV10": ["12.2 to 13.6", 11.8, 10.6], "rev-vdW-DF2": [13.5, 11.7, 10.5], "optB88-vdW": [8.5, 7.7, 7.2], "spread": [5.1, 4.1, 3.4]}}, "at_250_C": {"the inhibitor": "By r²SCAN+rVV10, on Ru(0001) the inhibitor thins or decomposes, and on SiO₂ it stays. On Ru(0001) heat breaks up a better-held molecule of the layer in very roughly 10^-11 s (C₅H₁₄NSi* → CH₂* + C₄H₁₂NSi*, -0.7 eV), though its fragments may rejoin. What that leaves can differ from the calculated gap. On Ru(0001) H₂ removes a better-held molecule of the layer in about 10^-3 s (C₅H₁₄NSi* + H₂ → SiMe₃(NMe₂) + H*, +0.6 eV), which may only thin it, as it's crowded. What that leaves can differ from the calculated gap. On SiO₂ the inhibitor's own barrier is rough, as its top is no saddle. On SiO₂ heat removes a better-held molecule of the layer in very roughly 10^1 s (C₃H₉OSi* + H* → C₃H₁₀OSi, +2.2 eV), but that uses up the acidic H, and so only thins it. What that leaves can differ from the calculated gap. On SiO₂ one more molecule would still lower the free energy, by about 0.5 eV. On SiO₂ our full layer is denser than most measured trimethylsilyl layers on silica, so a real one may block far less.", "without the inhibitor": "By r²SCAN+rVV10, on Ru(0001) the precursor binds by 7.3 eV and stays, and is assumed to be taken up at every collision, which is an upper limit, as any barrier on its way in is left out. On Ru(0001) its bound state already has a bond far longer than in the gas, and so is partly reacted. On SiO₂ the precursor is taken up by reacting (CCTBA → Co₂(CO)₅(C₆H₁₀)* + CO), at very roughly 10^-8 s⁻¹. On SiO₂ the top is approximate, so the rate is rough. Its calculated uptake is at least tenfold faster on Ru(0001) by all 3 methods."}}}